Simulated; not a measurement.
{"formula": "Na2CeAcS4", "space_group": "P2/m", "property": "magnetic ordering temperature, exchange couplings and magnons", "method": {"name": "r²SCAN+rVV10 fit to collinear orders' energies, with a classical Monte Carlo", "program": "The DFT code and UppASD 6.0.2", "known_error": "Our tests had too few crystals with such spins to give its error."}, "notes": ["These values belong to the calculated collinear order, which may well not be the real one, and another order would have others.", "The couplings are from the energies of collinear orders, with the relaxed crystal held. 20 runs were made, in cells of up to 32 atoms. The k-meshes have 24 to 60 points.", "The Curie–Weiss temperature is much rougher than an ordering temperature, and can have the wrong sign where couplings compete.", "With the same couplings, quantum spins S would have mean-field and Curie–Weiss temperatures (S + 1)/S times as large as these classical ones.", "The remaining notes are on the crystal's structure and ground state.", "r²SCAN leaves the 4f electron of trivalent Ce at the Fermi level, which can make an insulator a metal. A partly filled 4f shell has several states in r²SCAN, and a calculation can end in one that is up to 0.1 eV per atom above the lowest.", "r²SCAN+rVV10 can choose the wrong magnetic order, or give one to a crystal that really has none."], "caution": "Some of these results are doubtful; see the notes after them.", "values": {"curie_temperature_K": null}, "structure": {"cell": {"a": 7.018, "b": 4.249, "c": 7.369, "beta": 110.53}, "sites": [["Na", "1a", 0, 0, 0], ["Na", "1f", 0, 0.5, 0.5], ["Ce", "1e", 0.5, 0.5, 0], ["Ac", "1g", 0.5, 0, 0.5], ["S", "2m", 0.2611, 0, 0.7622], ["S", "2n", 0.2565, 0.5, 0.2422]], "relaxed_in": "r²SCAN+rVV10", "starting_structure": "a calculated one from the Alexandria database"}, "ground_state": {"method": "r²SCAN+rVV10", "program": "dft", "energy_above_hull_meV_per_atom": 10, "magnetic_order": "ferromagnetic", "kind_of_order_is_decided_in_this_method": false}, "notes_on_the_results": {"notes": ["Because of the f moments of Ce, none of the figures below is given as a value.", "They are fitted to E = −Σ J e·e over pairs of unit vectors, so a positive J favours parallel spins. There are 7 couplings, out to 8.5 Å, which take in those of longer bonds. The fit misses the energies by 0.00 meV per spin, where those energies span 0.22 meV per spin. The spins are Ce 1.0 μB, by the orders' net moments. Spin–orbit coupling is left out, and the functional describes the f moments of Ce badly, so what follows may be far from the truth. One of the orders lies 0.13 meV per spin below the calculated order.", "The chief couplings in meV, each with the first atom's number of such neighbours: Ce–Ce −0.03 (2 at 4.25 Å), +0.02 (2 at 7.02 Å), +0.06 (2 at 7.37 Å), −0.01 (4 at 8.20 Å), 0.00 (2 at 8.20 Å), −0.02 (2 at 8.50 Å), −0.01 (4 at 8.50 Å).", "All of one atom's couplings add up to: Ce −0.02 meV.", "Cooled in UppASD, the model ends in another collinear order, 0.13 meV per spin below this order. In that state the Ce–Ce pairs at 4.25 Å that are parallel in this order have a mean cosine of −1.00, and the Ce–Ce pairs at 8.50 Å that are parallel in this order have a mean cosine of −0.33.", "In a classical Monte Carlo (UppASD) the cooled state orders at 0.63 K, against 0.94 K in mean field. That state isn't the collinear order that was calculated. The Curie–Weiss temperature is −0.09 K for these classical spins.", "The remaining notes are on the crystal's structure and ground state.", "The magnetic order is undecided, since the lowest states are too close to rank with confidence.", "The gap depends on the order: in r²SCAN+rVV10 and on the same k-points, another state, with opposed spins and no net moment, has a gap that is 0.11 eV wider.", "Beside the open 4f shell of trivalent Ce, the gap in r²SCAN+rVV10 usually opens at the 4f levels, and one of this size was typically a third of HSE06's in our tests."]}, "run_times": {"this_property": ["r²SCAN+rVV10 single point, 20 runs (spin-polarised): from 41 s (16 atoms, 48 k-points) to 4.3 min (32 atoms, 24 k-points) on 16 vCPUs (Intel Xeon), summing to 34 min.", "UppASD, classical Heisenberg Monte Carlo temperature scan with the model's ground state (1 spin and 9 couplings per cell, supercells of some thousands of spins): 35 s on 16 vCPUs (AMD EPYC).", "Together these used 9.2 vCPU-hours."]}}